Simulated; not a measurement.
{"formula": "Rb3OsO4(OH)2", "space_group": "P2_1/m", "property": "electric field gradients and quadrupole couplings", "method": {"name": "r²SCAN", "program": "dft", "known_error": "These runs use the DFT code's usual PAW data, as the ground state did."}, "notes": ["The gradients are for atoms at rest. Vzz is the tensor's principal value of largest size. A coupling is the size of eQVzz/h, for the isotope's tabulated quadrupole moment Q (Stone, IAEA, INDC(NDS)-0833, 2021). A site's number counts its element's sites in the structure's order.", "Spin–orbit coupling is left out, which can move the gradients at and beside Os. In our tests it moved some heavy elements' by next to nothing, and Bi's in Bi₂Se₃ by over half.", "We haven't compared a gradient at Os with measurement, so the known error doesn't cover it.", "The gradients are those of the magnetic state, whose order, uneven filling of the orbitals or slight distortion can give a site a gradient or an asymmetry that the structure's symmetry forbids. Where it makes a site's atoms differ, the largest is given. An NQR line leaves out the hyperfine field of that order, which would split it.", "Our tests had no ²H. Where water or a CH₃, NH₃ or NH₄ group turns, a measured coupling is an average, and can be far smaller.", "The gradient at Os depends on how its open d shell is filled, which spin–orbit coupling, left out here, can change. In our tests on four salts of Fe with nearly degenerate d orbitals, the splittings were mostly 1.6 to 3 times too large.", "The remaining notes are on the crystal's structure and ground state.", "The magnetic orders were compared without spin–orbit coupling, which is strong on Os, and can change which is lowest.", "r²SCAN can choose the wrong magnetic order, or give one to a crystal that really has none."], "caution": "Some of these results are doubtful; see the notes after them.", "structure": {"cell": {"a": 6.659, "b": 9.692, "c": 6.761, "beta": 117.63}, "sites": [["Rb", "2e", 0.0034, 0.25, 0.0755], ["Rb", "4f", 0.2448, 0.5704, 0.5153], ["Os", "2e", 0.3982, 0.25, 0.8187], ["O", "2e", 0.1628, 0.25, 0.5448], ["O", "2e", 0.517, 0.25, 0.1136], ["O", "4f", 0.1907, 0.0871, 0.8498], ["O", "4f", 0.4296, 0.6155, 0.2139], ["H", "4f", 0.2902, 0.0331, 0.9795]], "relaxed_in": "r²SCAN", "starting_structure": "a calculated one from the Open Quantum Materials Database"}, "values": {"sites": {"Rb1": {"Vzz_1e21_V_per_m2": -3.96, "asymmetry": 0.7, "isotope": "87Rb", "quadrupole_coupling_size_MHz": 12.8, "highest_NQR_line_MHz": 6.9}, "Rb2": {"Vzz_1e21_V_per_m2": -7.56, "asymmetry": 0.72, "isotope": "87Rb", "quadrupole_coupling_size_MHz": 24.4, "highest_NQR_line_MHz": 13.2}, "Os": {"Vzz_1e21_V_per_m2": -12.6, "asymmetry": 0.62, "Vzz_axis": "towards a neighbouring O", "isotope": "189Os", "quadrupole_coupling_size_MHz": 263, "highest_NQR_line_MHz": 140}, "O1": {"Vzz_1e21_V_per_m2": -5.68, "asymmetry": 0.87, "isotope": "17O", "quadrupole_coupling_size_MHz": 3.52, "highest_NQR_line_MHz": 0.951}, "O2": {"Vzz_1e21_V_per_m2": -5.71, "asymmetry": 0.83, "isotope": "17O", "quadrupole_coupling_size_MHz": 3.54, "highest_NQR_line_MHz": 0.962}, "O3": {"Vzz_1e21_V_per_m2": 11.0, "asymmetry": 0.83, "isotope": "17O", "quadrupole_coupling_size_MHz": 6.84, "highest_NQR_line_MHz": 1.86}, "O4": {"Vzz_1e21_V_per_m2": -7.04, "asymmetry": 0.73, "isotope": "17O", "quadrupole_coupling_size_MHz": 4.36, "highest_NQR_line_MHz": 1.21}, "H": {"Vzz_1e21_V_per_m2": 3.9, "asymmetry": 0.05, "isotope": "2H", "quadrupole_coupling_size_MHz": 0.27, "highest_NQR_line_MHz": 0.206}}}, "ground_state": {"method": "r²SCAN", "program": "dft", "energy_above_hull_meV_per_atom": 1, "magnetic_order": "ferromagnetic", "kind_of_order_is_decided_in_this_method": false}, "notes_on_the_results": {"notes": ["By Löwdin's projections in the DFT code, Os's d orbitals hold 5.49 electrons, and dxy + dx²−y² − (dxz + dyz)/2 − dz² is +0.38, with z along the axis of Vzz. These counts move charge from anions to cations, so they compare only between sites with like neighbours, and to about 0.03 electron. A positive imbalance makes Vzz more positive, but uneven p orbitals, which aren't counted, often outweigh it.", "Where the asymmetry is near 1, Vzz's sign and axis say little.", "The remaining notes are on the crystal's structure and ground state.", "The magnetic order is undecided, since the lowest states are too close to rank with confidence.", "Without a U, the gap in r²SCAN of a compound with moments on an open d shell can be several times too narrow."]}, "run_times": {"this_property": ["r²SCAN single point with electric field gradients (24 atoms, 96 k-points, spin-polarised): 2.4 min on 4 vCPUs (Intel Xeon).", "r²SCAN single point (24 atoms, 96 k-points, spin-polarised): 67 s on 16 vCPUs (Intel Xeon).", "Together these used 27 vCPU-minutes."]}}